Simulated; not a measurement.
{"formula": "CuFeS2", "space_group": "I-42d", "property": "sound speeds, the Debye temperature, and rough estimates of the thermal conductivity", "method": {"name": "Christoffel's equation for sound, starting from the crystal as relaxed in LAK", "program": "VASP 6.6.1", "run_in": "LAK", "by_quantity": ["Debye temperature, longitudinal speed of sound, transverse speed of sound: LAK, from the elastic constants"], "in_general": "The elastic constants, from strained cells in the ground state's own method, give the speeds and the Debye temperature. Cahill's model gives the conductivity of a glass, and Slack's formula a rough one for the crystal, with no scattering calculated and the anharmonicity guessed from Poisson's ratio. In our test on 51 measured crystals, with r²SCAN's elastic constants, Slack's was typically off by a factor of 2.6, either way. The ground state's own program gives the stresses. Our own scripts fit the elastic constants to them, and apply the published formulas."}, "values": {"longitudinal_sound_speed_of_a_polycrystal_in_km/s": 5.31, "shear_sound_speed_of_a_polycrystal_in_km/s": 2.63, "Debye_mean_of_the_sound_speeds_in_km/s": 2.94, "highest_sound_speed_in_any_direction_in_km/s": 5.54, "lowest_sound_speed_in_any_direction_in_km/s": 2.21, "acoustic_impedance_of_a_polycrystal_in_MRayl": 21.1, "Debye_temperature_from_the_elastic_constants_in_K": 327, "least_lattice_thermal_conductivity_at_300_K_by_Cahill's_model_in_W/(m_K)": 0.75, "lattice_thermal_conductivity_at_300_K_by_Slack's_formula_in_W/(m_K)": 2.6}, "structure": {"cell": {"a": 5.368, "c": 10.642}, "sites": [["Cu", "4a", 0, 0, 0], ["Fe", "4b", 0, 0, 0.5], ["S", "8d", 0.2568, 0.25, 0.125]], "relaxed_in": "LAK", "starting_structure": "a measured one from the Crystallography Open Database"}, "notes_on_the_results": {"notes": ["Sound, from the elastic constants by VASP's LAK: in a polycrystal 5.31 km/s lengthwise and 2.63 in shear, from a bulk modulus of 75.6 GPa, a shear modulus of 27.5 GPa and a density of 3.98 g/cm³. Its acoustic impedance is 21.1 MRayl.", "The three waves' speeds in km/s are 5.06, 3.04 and 2.92 along a; 5.04, 2.92 and 2.92 along c. Over all directions they range from 2.21 to 5.54.", "Debye temperature: 327 K, from a mean speed of 2.94 km/s, which is over the single crystal's directions and weights the slowest waves most.", "Cahill's model gives 0.75 W/(m K) at 300 K for the conductivity that its lattice would have as a glass, which is roughly the least that it could have.", "Slack's formula gives 2.6 W/(m K) at 300 K, for 8 atoms in the primitive cell and a Grüneisen parameter of 2.03, which is only guessed from Poisson's ratio, 0.34. No scattering of phonons was calculated."]}, "run_times": {"this_calculation": ["The learned potential PET-OMat, finite-difference Hessian to precondition DFT's relaxation, 5 runs (8 atoms): 8 to 12 s each on 4 vCPUs (Intel Xeon), summing to 48 s.", "VASP, LAK relaxation in a fixed cell for the elastic constants, 4 runs (8 atoms, 392 k-points, spin-polarised): from 7.7 min (3 steps) to 16 min (5 steps) on 32 vCPUs, summing to 50 min.", "VASP, LAK relaxation in a fixed cell for the elastic constants (8 atoms, 392 k-points, spin-polarised, 2 steps): 10 min on 16 vCPUs (AMD EPYC).", "Together these used 29 vCPU-hours."]}}